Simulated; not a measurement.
{"formula": "HgBeS2", "space_group": "I-42d", "property": "Seebeck coefficient against doping and temperature", "of": {"carriers": "electrons"}, "method": {"name": "Boltzmann equation at a constant relaxation time, on HSE06's bands with spin–orbit coupling, as our own script fitted them to its levels and r²SCAN's", "program": "The DFT code and BoltzTraP2 26.3.1", "known_error": "In our only tests with gaps over 1 eV in r²SCAN, on three oxides and TiCoSb, whose gaps reach 2.2 eV, it fell short of all 14 measured coefficients, typically by a third."}, "notes": ["BoltzTraP2 interpolated the bands from 170 k-points that symmetry leaves distinct, and misses further points near the edges by about 1 meV.", "Each mass is that of one parabolic band with as many electrons and the same conductivity or Seebeck coefficient.", "The values without an axis are for grains of all orientations side by side.", "While one sign of carrier conducts, the coefficient depends on how the relaxation time changes with energy, and not on its length. The second set of values has scattering in proportion to the density of states, which in doped crystals missed measurements by more, nearly always falling short, and sometimes had the wrong sign.", "The highest power factor is sought among the dopings of 10¹⁷ to 10²¹ per cm³ that give the coefficient the carriers' own sign, and leave the Fermi level within 0.5 eV of the gap.", "Doping only moves the Fermi level in the static crystal's bands, which is crude at 10²¹ per cm³. Phonon drag and polarons are left out, and whether the crystal can be so doped or so heated isn't calculated.", "The remaining notes are on the crystal's structure and ground state.", "The gap in r²SCAN is typically 20 to 30% too narrow, by our tests."], "caution": "Some of these results are doubtful; see the notes after them.", "values": {"net_doping_per_cm3": [1e+18, 1e+19, 1e+20, 1e+21], "seebeck_coefficient_microvolt_per_K": {"300 K": [-319, -140, -39, null], "600 K": [-411, -221, -77, null], "900 K": [-468, -274, -113, null]}, "seebeck_coefficient_with_scattering_by_density_of_states_microvolt_per_K": {"300 K": [-267, -99, -15, null], "600 K": [-354, -167, -34, null], "900 K": [-406, -214, -56, null]}, "seebeck_coefficient_by_axis_microvolt_per_K": {"a": {"300 K": [-319, -141, -40, null], "600 K": [-412, -222, -79, null], "900 K": [-470, -276, -115, null]}, "c": {"300 K": [-317, -139, -37, null], "600 K": [-408, -217, -73, null], "900 K": [-463, -269, -105, null]}}, "conductivity_over_relaxation_time_1e18_per_ohm_m_s": {"300 K": [0.11, 1.0, 8.2, null], "600 K": [0.098, 0.95, 8.0, null], "900 K": [0.09, 0.88, 7.6, null]}, "conductivity_over_relaxation_time_by_axis_1e18_per_ohm_m_s": {"a": {"300 K": [0.11, 1.1, 9.1, null], "600 K": [0.11, 1.0, 8.9, null], "900 K": [0.099, 0.97, 8.5, null]}, "c": {"300 K": [0.088, 0.84, 6.4, null], "600 K": [0.08, 0.77, 6.2, null], "900 K": [0.072, 0.7, 5.8, null]}}, "fermi_level_above_the_conduction_band_bottom_eV": {"300 K": [-0.03, 0.05, 0.26, null], "600 K": [-0.12, 0.02, 0.25, null], "900 K": [-0.23, -0.04, 0.23, null]}, "conductivity_mass_in_electron_masses": {"300 K": [0.27, 0.28, 0.34, null], "600 K": [0.29, 0.3, 0.35, null], "900 K": [0.31, 0.32, 0.37, null]}, "seebeck_mass_in_electron_masses": {"300 K": [0.25, 0.26, 0.28, null], "600 K": [0.26, 0.27, 0.29, null], "900 K": [0.27, 0.28, 0.3, null]}, "highest_power_factor_over_relaxation_time_1e10_W_per_m_K2_s": {"300 K": 2.0, "600 K": 5.5, "900 K": 9.8}, "doping_at_that_power_factor_per_cm3": {"300 K": 1e+19, "600 K": 3e+19, "900 K": 7e+19}, "seebeck_coefficient_at_that_power_factor_microvolt_per_K": {"300 K": -135, "600 K": -136, "900 K": -137}, "gap_of_these_bands_eV": 2.49}, "structure": {"cell": {"a": 5.481, "c": 10.228}, "sites": [["Hg", "4a", 0, 0, 0], ["Be", "4b", 0, 0, 0.5], ["S", "8d", 0.3182, 0.25, 0.125]], "relaxed_in": "r²SCAN", "starting_structure": "a calculated one from the Alexandria database"}, "ground_state": {"method": "r²SCAN", "program": "dft", "energy_above_hull_meV_per_atom": 45, "magnetic_order": "none"}, "notes_on_the_results": {"notes": ["The bands are r²SCAN's, corrected by a fit to HSE06's own levels at 56 k-points. Near the edges the fit misses a point that is left out of it by about 4 meV, on average.", "The bands have a gap of 2.49 eV, against a gap of 1.88 eV in r²SCAN with spin–orbit coupling.", "Within 0.3 eV of their bottom, the conduction bands have minima at Γ (one valley).", "A null Seebeck coefficient at one doping is where the Fermi level would lie over 0.5 eV beyond the gap, which wasn't calculated."]}, "run_times": {"this_property": ["r²SCAN+SOC single point with band energies, 3 runs (8 atoms, 75 k-points): from 9 s (bands at 30 k-points) to 16 s (bands at 81 k-points) on 16 vCPUs (AMD EPYC), summing to 39 s.", "r²SCAN+SOC single point with band energies, 2 runs (8 atoms, 75 k-points): 11 s (bands at 8 k-points) and 13 s (bands at 9 k-points) on 4 vCPUs (AMD EPYC).", "Gaussian-process model of a hybrid's correction to the bands, 3 runs: 2 s each on 4 vCPUs (AMD EPYC), summing to 6 s.", "HSE06+SOC single point with band energies, 2 runs (8 atoms, 32 k-points, light settings): 71 s (bands at 20 k-points) and 91 s (bands at 28 k-points) on 16 vCPUs (AMD EPYC).", "BoltzTraP2, band interpolation and Boltzmann transport (8 atoms, 12 bands, 170 irreducible k-points): 6 s on 4 vCPUs (AMD EPYC).", "BoltzTraP2, band interpolation and search for valleys (8 atoms, 12 bands, 170 irreducible k-points): 4 s on 4 vCPUs (AMD EPYC).", "Together these used 56 vCPU-minutes."]}}